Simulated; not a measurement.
{"formula": "CoIr3", "space_group": "Pmmm", "property": "plasma frequency and Fermi velocity", "method": {"name": "r²SCAN", "program": "The DFT code and BoltzTraP2 26.3.1", "known_error": "In our tests on 28 metals, its plasma frequencies missed the measured ones by 13% in the median and were mostly too high, most of all in the magnets Fe and FeSn, at 1.7 and 2.6 times the measured."}, "notes": ["BoltzTraP2 interpolated the bands from 15717 irreducible k-points. The sums over the Fermi surface are at 300 K, without spin–orbit coupling. The plasma frequency is Drude's, unscreened. All electrons are taken to have one mean free path λ, which isn't calculated. Correlations that make electrons heavier are left out.", "These are the figures of the magnetic order that is given, and can change much with that order.", "The remaining notes are on the crystal's structure and ground state.", "r²SCAN puts the magnetic metals Cr, Fe and Co too low in energy beside many of their compounds, so one that has been made can seem unstable, most of all where that element is among its competing phases.", "r²SCAN can give a metal moments that are too large, or that the real one lacks, and can choose the wrong order."], "caution": "The crystal's structure or ground state is in some doubt; see the notes after the results.", "values": {"plasma_frequency_eV": 4.35, "rms_fermi_velocity_1e5_m_per_s": 3.44, "resistivity_times_mean_free_path_1e-16_ohm_m2": 9.94, "lowest_plasma_frequency_eV": 4.08, "highest_plasma_frequency_eV": 4.54, "resistivity_times_mean_free_path_along_best_axis_1e-16_ohm_m2": 9.61, "resistivity_times_mean_free_path_along_worst_axis_1e-16_ohm_m2": 10.5}, "structure": {"cell": {"a": 2.691, "b": 3.757, "c": 5.337}, "sites": [["Co", "1a", 0, 0, 0], ["Ir", "1c", 0, 0, 0.5], ["Ir", "2t", 0.5, 0.5, 0.2442]], "relaxed_in": "r²SCAN", "starting_structure": "a calculated one from the Alexandria database"}, "ground_state": {"method": "r²SCAN", "program": "dft", "energy_above_hull_meV_per_atom": 26, "magnetic_order": "antiferromagnetic", "kind_of_order_is_decided_in_this_method": false}, "notes_on_the_results": {"notes": ["The plasma frequency is 4.54 eV along a, 4.42 along c and 4.08 along b, with a root mean square of 4.35. On their own k-mesh, these sums have 0.82 states per eV and atom at the Fermi level.", "The resistivity times λ is 9.61 × 10⁻¹⁶ Ω m² along c, 9.74 along a and 10.5 along b, with a harmonic mean of 9.94.", "The remaining notes are on the crystal's structure and ground state.", "Another structure of this formula, one built by analogy with a form of NiIr₃, in space group I4/mmm, lies 23 meV per atom below the crystal.", "The magnetic order is undecided, since the lowest states are too close to rank with confidence.", "In its magnetic order, a distortion shifts atoms by up to 0.04 Å, which is averaged out in the structure that is given."]}, "run_times": {"this_property": ["r²SCAN single point with band energies, 86 runs (16 atoms, 1,000 k-points, spin-polarised): from 62 s (bands at 163 k-points) to 2.5 min (bands at 320 k-points) on 16 vCPUs (AMD EPYC), summing to 2.3 h.", "BoltzTraP2, band interpolation and Boltzmann transport, 5 runs (16 atoms, 28 bands): from 8 s (163 irreducible k-points) to 73 s (2,754 irreducible k-points) on 4 vCPUs (Intel Xeon), summing to 2.0 min.", "BoltzTraP2, band interpolation and Boltzmann transport, 2 runs (16 atoms, 28 bands): 4.1 min (7,669 irreducible k-points) and 17 min (15,717 irreducible k-points) on 32 vCPUs.", "Together these used 47 vCPU-hours."]}}